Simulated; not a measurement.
{"formula": "AgVO3", "space_group": "C2/c", "property": "band gap", "method": {"name": "HSE06, without phonons or spin–orbit coupling, but for the values that name the coupling", "program": "dft", "known_error": "In our tests on 25 oxides of early transition metals to which it gave 2 to 4 eV, HSE06 missed the measured gap, mostly an edge of absorption, by 0.4 eV on average, and was usually too wide."}, "notes": ["HSE06's band edges were sought on its k-mesh, at points where the ground state's bands lie at or near their edges, and where its own levels pointed to a narrower gap. So a place that symmetry doesn't fix is usually taken from those bands, and is only rough.", "Coordinates of k are in the reciprocal axes of the conventional cell.", "The remaining notes are on the crystal's structure and ground state.", "A crystal with this formula and space group has been made, but this one began from another, predicted structure, and needn't have the same arrangement of atoms."], "structure": {"cell": {"a": 10.722, "b": 9.979, "c": 5.77, "beta": 110.76}, "sites": [["Ag", "4e", 0, 0.0883, 0.25], ["Ag", "4e", 0, 0.7588, 0.25], ["V", "8f", 0.185, 0.4167, 0.234], ["O", "8f", 0.1306, 0.2628, 0.1414], ["O", "8f", 0.1314, 0.4674, 0.48], ["O", "8f", 0.1491, 0.0815, 0.6573]], "relaxed_in": "r²SCAN", "starting_structure": "a calculated one from the Alexandria database"}, "values": {"band_gap_eV": 3.13, "gap_type": "indirect", "valence_top_at": "Γ", "conduction_bottom_at": "near k = (1.13, 0, −0.32)", "least_direct_gap_eV": 3.35, "least_direct_gap_at": "near k = (0, 0.13, 0)", "band_gap_with_spin_orbit_eV": 3.09}, "ground_state": {"method": "r²SCAN", "program": "dft", "energy_above_hull_meV_per_atom": 5, "band_gap_eV": 2.0, "magnetic_order": "none"}, "notes_on_the_results": {"notes": ["The gap with spin–orbit coupling is HSE06's, less the 0.04 eV that the coupling takes from the gap in r²SCAN on this structure.", "The remaining notes are on the crystal's structure and ground state.", "The crystal lies 5 meV per atom above another structure of this formula, one from the Materials Project in space group Cm."]}, "run_times": {"this_property": ["HSE06 single point with band energies (20 atoms, 36 k-points, bands at 7 k-points): 32 s on 16 vCPUs (Intel Xeon).", "r²SCAN+SOC single point with band energies (20 atoms, 36 k-points, with a search for the band edges over many further k-points): 25 s on 16 vCPUs (Intel Xeon).", "Together these used 15 vCPU-minutes.", "Of these, the runs added for a study of the band edges with spin–orbit coupling (methods run: r²SCAN+SOC) used 6.7 vCPU-minutes.", "A calculation may also rest on runs that weren't added for it."]}}